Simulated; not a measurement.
{"formula": "Nb2Sb2S7", "space_group": "Imm2", "property": "band gap", "method": {"name": "HSE06, without phonons or spin–orbit coupling, but for the values that name the coupling", "program": "dft", "known_error": "In our tests on 27 semiconductors to which it gave under 1 eV, HSE06 missed the measured gap by 0.2 eV on average."}, "notes": ["HSE06's band edges were sought on its k-mesh, at points where the ground state's bands lie at or near their edges, and where its own levels pointed to a narrower gap. So a place that symmetry doesn't fix is usually taken from those bands, and is only rough.", "The change that spin–orbit coupling makes to the gap is from HSE06 made self-consistent with it.", "Coordinates of k are in the reciprocal axes of the conventional cell."], "structure": {"cell": {"a": 3.491, "b": 13.279, "c": 12.044}, "sites": [["Nb", "2a", 0, 0, 0], ["Nb", "2b", 0, 0.5, 0.2544], ["Sb", "4d", 0, 0.201, 0.5267], ["S", "2a", 0, 0, 0.5938], ["S", "4d", 0, 0.1147, 0.8455], ["S", "4d", 0, 0.3078, 0.1728], ["S", "4d", 0, 0.39, 0.5839]], "relaxed_in": "r²SCAN+rVV10", "starting_structure": "a calculated one from the Alexandria database"}, "values": {"band_gap_eV": 0.82, "gap_type": "indirect", "valence_top_at": "zone-boundary point k = (0.5, 0.5, 0.5)", "conduction_bottom_at": "zone-boundary point k = (0, 1, 0)", "least_direct_gap_eV": 1.03, "least_direct_gap_at": "near k = (0.27, 0, 0)", "band_gap_with_spin_orbit_eV": 0.79, "least_direct_gap_with_spin_orbit_eV": 0.99}, "ground_state": {"method": "r²SCAN+rVV10", "program": "dft", "energy_above_hull_meV_per_atom": 98, "band_gap_eV": 0.5, "band_gap_with_spin_orbit_eV": 0.49, "magnetic_order": "none"}, "run_times": {"this_property": ["HSE06 single point with band energies, 2 runs (11 atoms): 17 s (20 k-points, bands at 3 k-points) and 39 s (81 k-points, bands at 10 k-points) on 16 vCPUs (AMD EPYC).", "HSE06 single point (11 atoms, 81 k-points): 30 s on 16 vCPUs (AMD EPYC).", "HSE06+SOC single point with band energies (11 atoms, 20 k-points, bands at 3 k-points): 1.7 min on 16 vCPUs (AMD EPYC).", "Together these used 50 vCPU-minutes."]}}